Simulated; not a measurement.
{"material": "amorphous SiO₂/largely crystalline HfO₂ with an oxide layer of 50% Nb and 50% Sn", "family": "dipole layers between amorphous silica and largely crystalline hafnia", "design": {"dopant": "Sn", "codopant": "Nb", "share": 50}, "added_cations_1e14_per_cm2": {"Nb": 3.63, "Sn": 3.63}, "method": "Learned potentials made this structure. NEP89 quenched the two films, and PET-MAD relaxed them, and then, with every mass set to 25 u, melted the middle of the stack at 5000 K, held it at 3200 K for 4.5 ps, cooled it to 1400 K in 9 ps and then to 100 K, and relaxed it. r²SCAN at 500 eV (PAW, Γ point, dipole correction) then relaxed it for up to 12 steps, towards 0.12 eV/Å. Atoms tagged 0 stayed where the potentials put them, and those tagged 2 moved as one body. The undoped stacks' and crystalline oxides' values were calculated beforehand in the DFT code, with the same PAW files. A threshold shift is the vacuum step of a blank, which is the same stack with a layer of HfO₂, less this stack's.", "check_against_measurements": "This method missed its check: for six elements, differences between mean shifts were 0.32 V off, where 0.25 was allowed and predicting no change gives 0.44. That supports a large change's direction, and not its size. The other quantities are unchecked. No measured shift was compared for Nb. No measured shift was compared for Sn.", "limits": "There is no silicon channel, gate metal or fixed charge, and the layer was put at the interface by hand. The potentials have no explicit long-range electrostatics. PET-MAD's energies favour large dipoles more than r²SCAN's do, so it probably exaggerates differences between layers. The slab's free faces can set its gap. The melt's height is fixed by an assumed volume for each oxide, which the added thickness mostly repeats.", "note": "This is one small glass. Its step scatters from glass to glass by 0.6 to 1.2 V, depending on the layer, so only the mean of many is a prediction. A state's shares are as the DFT code divides it among the atoms, and another division would give other shares.", "zero_of_the_shifts": "The blank only adds HfO₂ to HfO₂, which should shift nothing, yet its vacuum step lies 0.26 ± 0.05 V from that of the stack with no layer, for an unknown cause. So the zero of these shifts is unsure by about that much, and those from the blank were mostly more negative than the measured ones. This layer's mean shift is negative from the blank and positive from the stack with no layer, so the calculation doesn't show which way it moves a threshold.", "threshold_shift_of_all_cells_V": {"mean": -0.095, "standard_error": 0.073, "cells": 119, "mean_from_the_stack_with_no_layer": 0.182}, "r2SCAN": {"vacuum_step_hafnia_less_silica_eV": -0.796, "slab_gap_eV": 2.483, "highest_filled_state_shares": {"Si": 0.0, "O": 0.95, "Hf": 0.05, "Nb": 0.0, "Sn": 0.0}, "lowest_empty_state_shares": {"Si": 0.05, "O": 0.53, "Hf": 0.01, "Nb": 0.05, "Sn": 0.36}, "threshold_shift_V": -1.296, "largest_force_left_eV_per_angstrom": 0.085, "dopants": {"Nb": {"effective_coordination_number": 4.3, "oxygen_bond_angstrom": 1.907, "share_of_its_oxygens_on_Si": 0.22, "share_of_its_oxygens_on_Hf": 0.61}, "Sn": {"effective_coordination_number": 4.78, "oxygen_bond_angstrom": 2.033, "share_of_its_oxygens_on_Si": 0.47, "share_of_its_oxygens_on_Hf": 0.27}}, "Si_O_Si_bridges": 42, "oxygens_on_one_Si": 12, "O_O_bonds": 0}, "structure_from_the_learned_potentials": {"cell_angstrom": [10.5, 10.5, 30.0], "elements": "Si O Si Si Si O O O O Si O O Si O O O O O Si O O Si O O Si Si O Si O Si O O O O Si O O Si O Si O O O Si Si O Si Si Si O Si O O O Si O O O O O O O O Si O O O O O Si O O O Hf Hf Hf Hf Hf Hf O Hf O Hf O O O O O Hf Hf O O O O Hf O O O Hf O O O O O Hf O O O O Hf Hf Hf Hf O O O O O O O O Hf O Hf O O O Hf O O O O Hf O O O O Hf O Hf O O Hf O O Nb O O O O O O O Sn O Nb O Sn O O Nb O O Sn O O O O Nb Sn", "tags": "11110110001110111110001100100110001001000111100100111100011001000011011112122121111121212221122221111212121121221211221111211221112211222222122211111111111111111111111111", "positions_angstrom": [[8.681, 8.501, 12.142], [9.696, 7.279, 12.501], [3.0, 7.57, 12.503], [2.688, 7.894, 9.518], [8.864, 7.868, 6.587], [10.276, 2.176, 11.959], [2.253, 7.764, 11.06], [5.533, 2.681, 6.924], [7.373, 4.471, 6.284], [2.384, 2.802, 9.14], [4.495, 9.687, 16.555], [9.09, 4.079, 10.576], [4.868, 5.053, 12.131], [10.433, 10.126, 8.815], [5.993, 8.483, 9.224], [8.808, 1.116, 10.088], [8.184, 8.353, 10.618], [3.394, 1.904, 10.081], [7.391, 7.644, 9.431], [9.747, 3.645, 5.635], [7.304, 3.575, 8.728], [9.928, 2.061, 6.016], [1.716, 6.99, 13.356], [4.594, 7.652, 14.965], [4.35, 5.27, 9.044], [6.373, 3.944, 7.435], [3.863, 8.945, 12.814], [0.784, 9.171, 7.803], [3.167, 4.187, 8.925], [0.313, 6.205, 13.051], [0.544, 4.888, 12.05], [6.188, 0.344, 5.906], [8.029, 0.079, 7.751], [1.421, 7.861, 8.489], [0.056, 3.602, 11.173], [2.064, 2.247, 7.676], [4.922, 0.519, 8.258], [4.353, 2.42, 13.741], [10.311, 8.581, 6.666], [8.949, 4.845, 6.417], [3.718, 6.763, 9.124], [7.337, 8.508, 13.073], [5.303, 0.07, 10.704], [8.378, 4.687, 9.242], [4.992, 9.785, 9.33], [1.906, 10.106, 7.12], [2.13, 1.106, 6.543], [9.226, 0.948, 11.652], [5.07, 1.144, 6.758], [5.334, 5.141, 7.776], [4.04, 8.084, 16.453], [9.54, 9.92, 12.104], [4.088, 3.874, 12.997], [7.511, 6.017, 9.662], [7.746, 10.481, 6.145], [3.649, 1.097, 5.96], [9.071, 6.394, 5.912], [4.939, 4.972, 10.514], [1.763, 10.314, 16.421], [9.815, 1.931, 7.644], [0.899, 1.515, 5.545], [3.466, 9.282, 9.324], [9.45, 4.824, 7.974], [9.256, 0.728, 8.583], [8.181, 7.773, 8.072], [7.981, 8.925, 5.705], [4.145, 6.437, 12.463], [7.924, 1.29, 12.614], [8.751, 1.072, 5.428], [4.652, 1.524, 11.074], [5.949, 2.391, 14.13], [1.036, 3.186, 9.965], [1.747, 6.325, 20.833], [7.01, 9.139, 24.143], [5.228, 7.643, 19.406], [8.76, 6.555, 23.044], [5.258, 1.303, 23.041], [1.762, 2.447, 19.288], [5.258, 6.552, 23.045], [1.771, 3.832, 20.787], [7.037, 5.096, 20.418], [10.254, 0.968, 18.576], [8.829, 2.546, 18.48], [6.597, 10.304, 15.058], [1.757, 10.434, 24.512], [1.635, 1.049, 20.818], [0.013, 5.146, 22.565], [3.392, 0.966, 18.869], [0.009, 9.142, 24.144], [1.758, 6.553, 23.048], [0.005, 10.396, 22.56], [1.625, 9.034, 20.492], [6.308, 9.392, 18.602], [3.507, 10.391, 22.557], [0.009, 3.889, 24.146], [7.01, 2.416, 22.754], [1.756, 2.74, 24.569], [5.283, 6.315, 20.952], [8.895, 7.659, 18.467], [1.949, 2.318, 17.213], [8.8, 6.128, 20.964], [8.76, 7.99, 24.571], [0.034, 6.449, 18.917], [5.258, 10.432, 24.514], [7.041, 10.302, 20.454], [0.01, 7.672, 22.753], [5.218, 7.22, 17.293], [5.881, 2.58, 11.148], [8.757, 10.432, 24.518], [3.456, 10.147, 20.457], [8.76, 1.304, 23.043], [3.509, 9.139, 24.142], [10.402, 10.176, 20.341], [1.758, 7.993, 24.572], [5.202, 1.089, 20.828], [8.676, 9.006, 20.107], [7.011, 10.389, 22.558], [3.508, 7.665, 22.756], [3.603, 6.267, 19.053], [8.802, 0.931, 20.94], [5.324, 9.072, 20.854], [5.184, 2.396, 19.217], [0.008, 2.424, 22.751], [1.889, 7.568, 18.96], [8.386, 3.702, 20.034], [7.01, 7.666, 22.754], [8.756, 5.182, 24.515], [3.527, 4.907, 20.502], [5.371, 3.808, 20.685], [7.104, 6.668, 19.01], [5.259, 2.74, 24.568], [3.505, 5.139, 22.562], [0.038, 5.054, 20.415], [3.494, 3.497, 19.004], [7.006, 5.14, 22.56], [3.508, 2.416, 22.754], [5.257, 5.181, 24.518], [3.507, 3.888, 24.145], [8.76, 2.74, 24.571], [1.756, 1.305, 23.04], [0.089, 3.528, 18.993], [5.259, 7.991, 24.568], [7.009, 3.888, 24.143], [1.758, 5.183, 24.524], [8.432, 9.344, 17.215], [5.633, 5.281, 16.945], [4.059, 1.323, 12.577], [0.227, 8.89, 18.355], [5.197, 1.494, 17.213], [3.587, 8.781, 19.018], [4.26, 4.544, 16.263], [7.072, 1.277, 18.964], [7.868, 1.444, 16.712], [10.262, 10.226, 16.853], [8.435, 3.33, 14.163], [3.114, 1.056, 16.68], [3.492, 1.89, 14.996], [7.057, 3.216, 12.649], [6.434, 5.068, 12.598], [6.28, 4.081, 18.312], [8.815, 5.068, 15.642], [2.58, 7.653, 16.94], [8.919, 6.556, 16.714], [5.577, 8.953, 13.87], [10.199, 5.569, 14.409], [9.824, 0.421, 15.043], [6.911, 5.221, 15.549], [9.11, 3.739, 16.852], [6.466, 0.06, 17.133], [8.116, 1.36, 14.729]]}, "structure_after_r2SCAN": {"cell_angstrom": [10.5, 10.5, 30.0], "elements": "Si O Si Si Si O O O O Si O O Si O O O O O Si O O Si O O Si Si O Si O Si O O O O Si O O Si O Si O O O Si Si O Si Si Si O Si O O O Si O O O O O O O O Si O O O O O Si O O O Hf Hf Hf Hf Hf Hf O Hf O Hf O O O O O Hf Hf O O O O Hf O O O Hf O O O O O Hf O O O O Hf Hf Hf Hf O O O O O O O O Hf O Hf O O O Hf O O O O Hf O O O O Hf O Hf O O Hf O O Nb O O O O O O O Sn O Nb O Sn O O Nb O O Sn O O O O Nb Sn", "tags": "11110110001110111110001100100110001001000111100100111100011001000011011112122121111121212221122221111212121121221211221111211221112211222222122211111111111111111111111111", "positions_angstrom": [[8.62, 8.556, 12.138], [9.63, 7.333, 12.497], [2.915, 7.605, 12.473], [2.681, 7.888, 9.514], [8.864, 7.868, 6.587], [10.258, 2.206, 11.965], [2.171, 7.729, 11.024], [5.533, 2.681, 6.924], [7.373, 4.471, 6.284], [2.384, 2.802, 9.14], [4.321, 9.855, 16.486], [9.07, 4.085, 10.577], [4.818, 5.119, 12.114], [10.433, 10.126, 8.815], [5.98, 8.482, 9.212], [8.813, 1.141, 10.078], [8.165, 8.387, 10.603], [3.38, 1.891, 10.075], [7.384, 7.655, 9.427], [9.747, 3.645, 5.635], [7.304, 3.575, 8.728], [9.928, 2.061, 6.016], [1.645, 7.042, 13.35], [4.454, 7.826, 14.889], [4.35, 5.27, 9.044], [6.373, 3.944, 7.435], [3.761, 9.005, 12.693], [0.784, 9.171, 7.803], [3.167, 4.187, 8.925], [0.241, 6.255, 13.05], [0.494, 4.938, 12.048], [6.188, 0.344, 5.906], [8.029, 0.079, 7.751], [1.421, 7.861, 8.489], [0.047, 3.628, 11.182], [2.064, 2.247, 7.676], [4.922, 0.519, 8.258], [4.311, 2.492, 13.707], [10.311, 8.581, 6.666], [8.949, 4.845, 6.417], [3.718, 6.763, 9.124], [7.251, 8.581, 13.04], [5.314, 0.079, 10.7], [8.374, 4.695, 9.237], [4.987, 9.786, 9.334], [1.906, 10.106, 7.12], [2.13, 1.106, 6.543], [9.19, 0.996, 11.657], [5.07, 1.144, 6.758], [5.334, 5.141, 7.776], [3.866, 8.256, 16.367], [9.481, 9.971, 12.119], [4.034, 3.919, 12.927], [7.512, 6.026, 9.659], [7.746, 10.481, 6.145], [3.649, 1.097, 5.96], [9.071, 6.394, 5.912], [4.946, 5.008, 10.506], [1.564, 10.486, 16.355], [9.815, 1.931, 7.644], [0.899, 1.515, 5.545], [3.463, 9.28, 9.357], [9.45, 4.824, 7.974], [9.256, 0.728, 8.583], [8.181, 7.773, 8.072], [7.981, 8.925, 5.705], [4.077, 6.489, 12.44], [7.862, 1.377, 12.559], [8.751, 1.072, 5.428], [4.656, 1.538, 11.054], [5.916, 2.507, 14.076], [1.044, 3.207, 9.982], [1.544, 6.499, 20.746], [6.799, 9.311, 24.057], [5.018, 7.813, 19.32], [8.549, 6.727, 22.958], [5.046, 1.476, 22.955], [1.55, 2.625, 19.212], [5.047, 6.725, 22.959], [1.57, 4.006, 20.706], [6.823, 5.28, 20.342], [10.064, 1.115, 18.49], [8.617, 2.67, 18.438], [6.432, 10.437, 14.982], [1.546, 10.606, 24.426], [1.431, 1.224, 20.734], [-0.198, 5.319, 22.478], [3.17, 1.13, 18.772], [-0.202, 9.314, 24.057], [1.547, 6.726, 22.962], [-0.206, 10.568, 22.473], [1.424, 9.205, 20.407], [6.098, 9.562, 18.525], [3.296, 10.563, 22.471], [-0.202, 4.062, 24.059], [6.799, 2.589, 22.667], [1.545, 2.912, 24.483], [5.067, 6.488, 20.865], [8.697, 7.806, 18.391], [1.761, 2.52, 17.118], [8.6, 6.297, 20.864], [8.549, 8.163, 24.484], [-0.155, 6.612, 18.833], [5.047, 10.604, 24.428], [6.832, 10.465, 20.373], [-0.201, 7.844, 22.667], [5.022, 7.377, 17.209], [5.863, 2.613, 11.082], [8.546, 10.605, 24.432], [3.255, 10.32, 20.375], [8.549, 1.476, 22.957], [3.298, 9.312, 24.056], [10.197, 10.335, 20.277], [1.547, 8.166, 24.486], [4.985, 1.259, 20.739], [8.476, 9.181, 20.03], [6.8, 10.562, 22.472], [3.297, 7.838, 22.67], [3.396, 6.439, 18.965], [8.598, 1.119, 20.834], [5.121, 9.237, 20.775], [4.978, 2.588, 19.14], [-0.203, 2.596, 22.664], [1.694, 7.745, 18.861], [8.092, 3.844, 19.933], [6.798, 7.838, 22.668], [8.544, 5.354, 24.429], [3.32, 5.082, 20.418], [5.16, 3.983, 20.603], [6.896, 6.85, 18.935], [5.048, 2.912, 24.482], [3.294, 5.311, 22.476], [-0.153, 5.237, 20.34], [3.283, 3.662, 18.933], [6.795, 5.312, 22.474], [3.297, 2.589, 22.668], [5.046, 5.353, 24.431], [3.296, 4.06, 24.059], [8.549, 2.913, 24.485], [1.545, 1.478, 22.954], [-0.15, 3.668, 18.975], [5.048, 8.163, 24.482], [6.798, 4.06, 24.057], [1.547, 5.355, 24.438], [8.252, 9.484, 17.149], [5.444, 5.449, 16.803], [4.095, 1.344, 12.569], [0.035, 9.038, 18.272], [4.984, 1.673, 17.136], [3.386, 8.96, 18.938], [4.073, 4.752, 16.079], [6.843, 1.433, 18.879], [7.646, 1.606, 16.644], [10.078, 10.369, 16.787], [8.366, 3.448, 14.086], [2.91, 1.233, 16.624], [3.395, 2.009, 14.928], [7.032, 3.314, 12.553], [6.379, 5.149, 12.577], [6.014, 4.26, 18.192], [8.664, 5.189, 15.592], [2.399, 7.838, 16.842], [8.727, 6.689, 16.653], [5.467, 9.084, 13.767], [10.105, 5.649, 14.406], [9.637, 0.579, 14.997], [6.766, 5.33, 15.439], [8.917, 3.87, 16.815], [6.235, 0.233, 17.06], [7.936, 1.512, 14.68]]}, "run_times": ["melt and quench of 2 cells with the learned potential PET-MAD, 64 runs (170 atoms): 2,131 to 8,545 s each on 4 vCPUs (AMD EPYC, Intel Xeon).", "r²SCAN relaxation, 128 runs (170 atoms): 104 to 881 s each on 16 vCPUs (AMD EPYC, Intel Xeon).", "HSE06 single point, 3 runs (170 atoms): 659 to 1,040 s each on 16 vCPUs (AMD EPYC, Intel Xeon)."]}